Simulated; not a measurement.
{"formula": "Tl2Ca2USe6", "space_group": "C2/m", "property": "band gap", "method": {"name": "HSE06, without phonons or spin–orbit coupling, but for the values that name the coupling", "program": "dft", "known_error": "In our three tests on gaps that end in an empty f level, HSE06 without spin–orbit coupling lay 0 to 1.1 eV above the measured optical gap."}, "notes": ["HSE06's band edges were sought on its k-mesh, at points where the ground state's bands lie at or near their edges, and where its own levels pointed to a narrower gap. So a place that symmetry doesn't fix is usually taken from those bands, and is only rough.", "The change that spin–orbit coupling makes to the gap is from HSE06 made self-consistent with it.", "Coordinates of k are in the reciprocal axes of the conventional cell."], "structure": {"cell": {"a": 7.194, "b": 12.397, "c": 7.924, "beta": 108.33}, "sites": [["Tl", "4g", 0, 0.1719, 0], ["Ca", "4h", 0, 0.3329, 0.5], ["U", "2c", 0, 0, 0.5], ["Se", "4i", 0.2333, 0, 0.2902], ["Se", "8j", 0.2255, 0.1529, 0.7073]], "relaxed_in": "r²SCAN+rVV10", "starting_structure": "a calculated one from the Alexandria database"}, "values": {"band_gap_eV": 1.88, "gap_type": "indirect", "valence_top_at": "near k = (0.02, 0.53, −0.49)", "conduction_bottom_at": "zone-boundary point k = (0, 1, 0.5)", "least_direct_gap_eV": 2.01, "least_direct_gap_at": "zone-boundary point k = (0, 0, 0.5)", "band_gap_with_spin_orbit_eV": 1.65, "least_direct_gap_with_spin_orbit_eV": 1.69}, "ground_state": {"method": "r²SCAN+rVV10", "program": "dft", "energy_above_hull_meV_per_atom": 76, "band_gap_eV": 0.91, "band_gap_with_spin_orbit_eV": 0.76, "magnetic_order": "none"}, "notes_on_the_results": {"notes": ["At their nearest, the two edges' k-points lie 0.24 Å⁻¹ apart.", "The coupling changes the ground state's gap by at most a third, and on average narrows its direct gaps by under a third of the least one, so the bands are taken not to be inverted by it."]}, "run_times": {"this_property": ["HSE06 single point with band energies, 3 runs (11 atoms): from 2.3 min (18 k-points, bands at 8 k-points) to 4.0 min (48 k-points, bands at 7 k-points) on 16 vCPUs (Intel Xeon), summing to 9.4 min.", "HSE06+SOC single point with band energies (11 atoms, 3×3×3 k-mesh, bands at 4 k-points): 8.2 min on 32 vCPUs (Intel Xeon).", "Together these used 6.9 vCPU-hours."]}}